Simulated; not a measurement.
{"formula": "Nb3W4Cr", "space_group": "P4/mmm", "property": "Bader charges", "method": {"name": "r²SCAN, with Bader's analysis of the density", "program": "our DFT code", "known_error": "In our tests on over 100 crystals, our DFT code's and VASP's mean charges of an element differed by 0.01 e in the median, and by about 0.3 e at most, in perchlorates, where our DFT code's match a calculation with all the electrons."}, "notes": ["Sites are numbered by element in the order of the structure's list, and are given only where an element's atoms differ by 0.05 e or more.", "A Bader charge is not an oxidation state: in a salt it's usually smaller, and in an alloy it also counts how the atoms share the space.", "Our own script averages the atoms' charges, and gives any maximum of the density on a bond between two like atoms of a non-metal or metalloid to those atoms.", "Electrons between the atoms, as in an electride, count as an atom's unless the density has a maximum there.", "The values leave out spin–orbit coupling.", "The remaining notes are on the crystal's structure and ground state.", "r²SCAN puts the magnetic metals Cr, Fe and Co too low in energy beside many of their compounds, so one that has been made can seem unstable, most of all where that element is among its competing phases."], "structure": {"cell": {"a": 3.174, "c": 12.749}, "sites": [["Nb", "1a", 0, 0, 0], ["Nb", "2g", 0, 0, 0.2558], ["W", "2h", 0.5, 0.5, 0.1291], ["W", "2h", 0.5, 0.5, 0.3858], ["Cr", "1b", 0, 0, 0.5]], "relaxed_in": "r²SCAN", "starting_structure": "a calculated one from the Alexandria database"}, "values": {"mean_charges_e": {"Nb": 0.69, "W": -0.58, "Cr": 0.27}, "charges_of_unlike_sites_e": {"W1": -0.69, "W2": -0.48}, "mean_basin_volumes_Å3": {"Nb": 14.0, "W": 18.7, "Cr": 11.6}}, "ground_state": {"method": "r²SCAN", "program": "our DFT code", "energy_above_hull_meV_per_atom": 104, "magnetic_order": "none"}, "run_times": {"this_property": ["Our DFT code, r²SCAN single point with Bader charges (8 atoms, 676 k-points): 21 s on 4 vCPUs (AMD EPYC)."]}}